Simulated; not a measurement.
{"formula": "Ni2Pd4Zn", "space_group": "C2/m", "property": "magnetic ground state among collinear orders", "method": {"name": "r²SCAN", "program": "dft", "known_error": "On metals of V to Ni other than oxides and halides in our tests, it told rightly whether a magnet has a net moment or is an antiferromagnet in 82 of 96, made strong magnets' net moments 14% too large on average, and gave moments to 13 of 22 that have no magnetic order. Its competing phases and elements may have used any of our builds. Put on one zero, their energies agreed within 0.13 meV per atom in nine of ten, but about one magnetic run in fifty ended in another state."}, "notes": ["The moments are spins alone, and a site's is that within a sphere whose radius is about 0.4 of its atom's shortest bond.", "A label such as Pd1 counts that element's sites, in the structure's order.", "Moments that are too large can reverse the polarisation's sign, as they do in iron.", "In our tests r²SCAN made most magnetic metals' net moments too large, a few by over half. A weak moment can be several times too large, and even a large one may not be real."], "caution": "Some of these results are doubtful; see the notes after them.", "structure": {"cell": {"a": 8.703, "b": 3.606, "c": 6.125, "beta": 98.36}, "sites": [["Ni", "4i", 0.1466, 0, 0.4354], ["Pd", "4i", 0.295, 0, 0.8495], ["Pd", "4i", 0.4273, 0, 0.2953], ["Zn", "2a", 0, 0, 0]], "relaxed_in": "r²SCAN", "starting_structure": "a calculated one from the Alexandria database"}, "values": {"magnetic_order": "ferromagnetic", "kind_of_order_is_decided_in_this_method": true, "net_moment_μB_per_formula_unit": 2.29, "magnetisation_T": 0.28, "site_moments_μB": {"Ni": 0.94, "Pd1": 0.12, "Pd2": 0.19}, "spin_polarisation_at_fermi_level_percent": -69, "list_of_orders": [{"order": "parallel spins", "energy_meV_per_magnetic_atom": 0}, {"order": "spins opposed in none of the Ni–Ni pairs at 2.59 Å, none at 2.78 Å and all at 5.57 Å", "energy_meV_per_magnetic_atom": 10.0}, {"order": "spins opposed in 1/4 of the Ni–Ni pairs at 2.59 Å, none at 2.78 Å and all at 5.57 Å", "energy_meV_per_magnetic_atom": 36}, {"order": "spins opposed in all of the Ni–Ni pairs at 2.59 Å, all at 2.78 Å and all at 5.57 Å", "energy_meV_per_magnetic_atom": 39}]}, "ground_state": {"method": "r²SCAN", "program": "dft", "energy_above_hull_meV_per_atom": 75}, "notes_on_the_results": {"notes": ["By their coarse meshes of k-points, the list's energies can be several meV off.", "The polarisation is averaged over about 0.1 eV, and is negative since it favours the minority spin.", "This is the lowest state found from 14 collinear starts. The list's distances and energies, per Ni, are from rougher runs with fewer k-points, on the structure relaxed from parallel spins. With the two compared states relaxed and with the full k-points, the best other state lies 8.5 meV per Ni higher. The list leaves out further states, from +42 up."]}}